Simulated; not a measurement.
{"formula": "PrO", "space_group": "Fm-3m", "property": "optical response and colour of a metal", "method": {"name": "r²SCAN", "program": "our DFT code", "known_error": "In our tests on 21 metals, its reflectance near 633 nm missed the measured one by 4 percentage points in the median, but by 19 to 28 in copper, TiN and AuAl₂, and in an earlier test by 38 in VN."}, "notes": ["The spectrum is that of independent particles, without local fields or spin–orbit coupling. The free electrons' damping isn't calculated, but taken as 0.1 eV. The transitions between bands are smeared by 0.1 eV, and their lifetimes, which would smooth peaks and dips, are left out.", "A reflectance is a flat surface's at normal incidence, and the colour is that of its mirror reflection in daylight. They and ε are means over polarisations. The film is free-standing and has that mean ε, and the sunlight is AM1.5G. The sphere is far smaller than the wavelength, and a value for a range is a mean over photon energy.", "The 4f electrons of Pr are held in the core, so every transition from or to them is missing.", "The lowest plasmon is taken as the first energy at which ε₁ rises through zero with an ε₂ under 2, or under 5 if that zero is sharp. The strongest peak of energy loss can lie far higher.", "The remaining notes are on the crystal's structure and ground state.", "Pr is calculated as trivalent, with its 4f electrons held in the core, so their moment and levels are left out. Its PAW file is pslibrary's, regenerated with an added f projector that was set by agreement with VASP."], "values": {"unscreened_plasma_energy_of_free_electrons_eV": 7.53, "lowest_plasmon_eV": 3.83, "interband_onset_eV": 1.08, "width_of_clear_window_above_plasmon_eV": 1.6, "reflectance_percent": {"450 nm": 71, "550 nm": 82, "633 nm": 87, "650 nm": 88}, "permittivity_at_633_nm": {"ε1": -10, "ε2": 2.5}, "interband_ε2": {"0.5 eV": 0.0, "0.75 eV": 0.05, "1 eV": 0.7, "1.25 eV": 1.5, "1.5 eV": 1.8, "2 eV": 1.7, "3 eV": 1.2, "5 eV": 0.35}, "plasmonic_quality_−ε1/ε2_at_633_nm": 4.1, "colour_CIELAB": {"L*": 92, "a*": 1, "b*": 8, "C*": 8}, "sunlight_absorbed_by_an_opaque_piece_percent": 14, "daylight_through_a_10_nm_film_percent": 67, "absorption_of_a_small_sphere_in_water_um2_per_um3": {"400 to 700 nm": 85, "700 to 1350 nm": 1.6}, "mean_interband_ε2_from_800_to_2500_nm": 0.83}, "structure": {"cell": {"a": 5.088}, "sites": [["Pr", "4a", 0, 0, 0], ["O", "4b", 0.5, 0.5, 0.5]], "relaxed_in": "r²SCAN", "starting_structure": "a calculated one from the Materials Project"}, "ground_state": {"method": "r²SCAN", "program": "our DFT code", "energy_above_hull_meV_per_atom": 56, "magnetic_order_without_4f_moments": "none"}, "notes_on_the_results": {"notes": ["With the transitions between bands, the lowest plasmon lies at 3.83 eV, where the mean ε₁ rises through zero and ε₂, with the free electrons' part, is 0.65.", "Up to 8 eV, the mean ε₂ of the transitions between bands has a local peak of 1.8 at 1.6 eV. It first reaches 1 at 1.08 eV. It stays under 1 from the plasmon up to 5.44 eV, which is a clear window of 1.60 eV.", "Between 0.5 and 5 eV, a small sphere of it in water absorbs with its most prominent peak at 2.94 eV, where its cross-section for each volume is 199 μm² per μm³ and ε is −3.1 + 1.5i. The sphere's plasmon needs ε₁ near −3.5 and a small ε₂."]}, "run_times": {"this_property": ["Our DFT code, r²SCAN single point with independent-particle optics (2 atoms, 12×12×12 k-mesh, 16 empty bands): 9 s on 4 vCPUs (AMD EPYC)."]}}